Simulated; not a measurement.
{"formula": "MgZrPd", "space_group": "P-62m", "property": "optical response and colour of a metal", "method": {"name": "r²SCAN", "program": "dft", "known_error": "In our tests on 21 metals, its reflectance near 633 nm missed the measured one by 4 percentage points in the median, but by 19 to 28 in copper, TiN and AuAl₂, and in an earlier test by 38 in VN."}, "notes": ["The spectrum is that of independent particles, without local fields or spin–orbit coupling. The free electrons' damping isn't calculated, but taken as 0.1 eV. The transitions between bands are smeared by 0.1 eV, and their lifetimes, which would smooth peaks and dips, are left out.", "A reflectance is a flat surface's at normal incidence, and the colour is that of its mirror reflection in daylight. They and ε are means over polarisations. The film is free-standing and has that mean ε, and the sunlight is AM1.5G. The sphere is far smaller than the wavelength, and a value for a range is a mean over photon energy.", "The lowest plasmon is taken as the first energy at which ε₁ rises through zero with an ε₂ under 2, or under 5 if that zero is sharp. The strongest peak of energy loss can lie far higher. Over 8 eV ε₁ often grazes zero, so the plasmon can be many eV wide, and another zero could have counted. Its energy hasn't been tested against measurement."], "structure": {"cell": {"a": 7.366, "c": 3.636}, "sites": [["Mg", "3f", 0.253, 0, 0], ["Zr", "3g", 0.5883, 0, 0.5], ["Pd", "1b", 0, 0, 0.5], ["Pd", "2c", "1/3", "2/3", 0]], "relaxed_in": "r²SCAN", "starting_structure": "a calculated one from the Open Quantum Materials Database"}, "values": {"unscreened_plasma_energy_of_free_electrons_eV": 3.12, "least_unscreened_plasma_energy_over_polarisations_eV": 2.57, "polarisation_of_plasmon_and_onset": "along c", "lowest_plasmon_eV": 12.31, "interband_onset_eV": null, "reflectance_percent": {"450 nm": 52, "550 nm": 58, "633 nm": 67, "650 nm": 67}, "permittivity_at_633_nm": {"ε1": -12, "ε2": 20}, "interband_ε2": {"0.5 eV": 99, "0.75 eV": 42, "1 eV": 35, "1.25 eV": 34, "1.5 eV": 35, "2 eV": 18, "3 eV": 11, "5 eV": 7.3}, "plasmonic_quality_−ε1/ε2_at_633_nm": 0.6, "colour_CIELAB": {"L*": 82, "a*": 3, "b*": 7, "C*": 8}, "sunlight_absorbed_by_an_opaque_piece_percent": 38, "daylight_through_a_10_nm_film_percent": 29, "width_of_hyperbolic_range_eV": 0.0, "absorption_of_a_small_sphere_in_water_um2_per_um3": {"400 to 700 nm": 20, "700 to 1350 nm": 4.4}, "mean_interband_ε2_from_800_to_2500_nm": 42}, "ground_state": {"method": "r²SCAN", "program": "dft", "energy_above_hull_meV_per_atom": 52, "magnetic_order": "none"}, "notes_on_the_results": {"notes": ["The free electrons' plasma energy is 3.12 eV (2.6 across c and 4.0 along c). The plasmon is given for light polarised along c, where the crystal conducts best. That polarisation's ε₁ first rises through zero at 2.59 eV, but with an ε₂ of 13 that is too damped to count as a plasmon. The lowest zero that is sharp, or has little loss, is the plasmon at 12.31 eV.", "Up to 8 eV, the mean ε₂ of the transitions between bands has a local peak of 5.7 at 6.8 eV. For light polarised along c, the ε₂ of the transitions between bands is already over 1 at 0.3 eV, the lowest energy that is looked at, so no onset is given. A clear window, in which it stays under 1 just above the plasmon, is looked for only where the plasmon lies under 5 eV.", "At 633 nm, depending on the polarisation, it reflects 68% across c and 64% along c, a contrast of 4 points.", "The absorption of a small sphere of it in water has no strong, clear peak between 0.5 and 5 eV, but rises to 71 μm² per μm³ by 5 eV. The sphere's plasmon needs ε₁ near −3.5 and a small ε₂.", "From 3.28 eV to 3.65 eV, ε₁ is negative for one polarisation and positive for another, and that is the widest of several such stretches. But to count as hyperbolic it has to be larger in size than ε₂ in both, and no such range is 0.05 eV wide. Within that stretch it comes nearest at 3.36 eV, where ε is 0.50 + 8.2i across c and −2.1 + 11i along c."]}, "run_times": {"this_property": ["r²SCAN single point with independent-particle optics (9 atoms, 432 k-points, 142 bands, k·p interpolation between the k-points): 1.8 min on 4 vCPUs (AMD EPYC)."]}}